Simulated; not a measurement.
{"formula": "Cd4Te3Se", "space_group": "Pmm2", "property": "point defect", "of": {"defect": "Cd vacancy", "site": ["Cd", "1a", 0, 0, 0]}, "method": {"name": "r²SCAN+rVV10 supercell at one k-point, searched from several starting structures in PBEsol, corrected for its size, and set against HSE06's band edges", "program": "VASP 6.6.1, with our DFT code for the band edges and the permittivity, and pydefect 0.10.1 for the correction", "known_error": "This sort of defect wasn't checked systematically, but donors' levels deeper than 0.1 eV were 0.4 eV from measured ones on average, and anion vacancies' 0.6 eV, and localised holes were up to 0.8 eV too deep; formation energies were 0.5 eV off for Schottky and Frenkel pairs, nearly all in halides, and a like calculation of neutral oxygen vacancies was 0.8 eV off."}, "notes": ["Charges from +4 to −2 were calculated, in a supercell of 48 atoms whose images lie 11.1 Å apart. There, at one mean-value k-point, away from Γ, VASP relaxed 38 defect structures with PBEsol, and then, with r²SCAN+rVV10, the best at each charge that the defect held. A relaxation stops, often at its first step in the second functional, once it is predicted to gain under 4 meV more in the first or 8 meV in the second, and that gain is counted. One that runs out of steps may have up to 50 meV left. The size correction (after Kumagai and Oba) uses a static permittivity of 10.4 to 10.5 by axis. Of three sites it is on the one that is lowest at a charge of −2, by 0.02 and 0.03 eV in PBEsol. Its other charges were started only there, and on another site its levels may differ.", "The remaining notes are on the crystal's structure and ground state.", "Without spin–orbit coupling, a narrow gap in r²SCAN+rVV10 of a compound of Sb, Te, Hg or Tl can be too wide as well as too narrow.", "With spin–orbit coupling a gap in r²SCAN+rVV10 is usually too narrow, so it needn't be nearer the real one than the gap without."], "caution": "Some of these results are doubtful; see the notes after them.", "values": {"host_band_gap_eV": 1.39, "stable_charges": [2, 0, -1, -2], "further_charges_may_be_stable": true, "transition_levels": [{"charges": "+2/0", "above_valence_band_eV": 0.12, "below_conduction_band_eV": 1.27}, {"charges": "0/-1", "above_valence_band_eV": null, "below_conduction_band_eV": null}, {"charges": "-1/-2", "above_valence_band_eV": 0.66, "below_conduction_band_eV": 0.74}], "formation_energy_with_fermi_level_at_valence_band_top_eV": {"+3": 1.71, "+2": 1.49, "0": 1.73, "-1": 2.06, "-2": 2.71}, "formation_energy_with_fermi_level_in_mid_gap_eV": 1.32, "growth_for_these_energies": {"favours_the_defect": "most", "chemical_potentials_from_elements_at_0_K_eV": {"Cd": -1.03}, "in_equilibrium_with": ["the phases into which the crystal would decompose, in its place", "elemental Te", "solid CdTe from the Materials Project"]}, "opposite_growth": {"chemical_potentials_from_elements_at_0_K_eV": {"Cd": 0.0}, "in_equilibrium_with": ["the phases into which the crystal would decompose, in its place", "elemental Cd"], "adds_to_formation_energy_eV": 1.03}, "unpaired_electrons": {"+2": 0, "0": 0, "-1": 1, "-2": 0}}, "structure": {"cell": {"a": 4.538, "b": 9.084, "c": 6.394}, "sites": [["Cd", "1a", 0, 0, 0], ["Cd", "1b", 0, 0.5, 0.0353], ["Cd", "2h", 0.5, 0.2618, 0.5], ["Te", "1c", 0.5, 0, 0.2603], ["Te", "2g", 0, 0.2581, 0.7595], ["Se", "1d", 0.5, 0.5, 0.2581]], "relaxed_in": "r²SCAN+rVV10", "starting_structure": "a calculated one from the Materials Project"}, "ground_state": {"method": "r²SCAN+rVV10", "program": "our DFT code", "energy_above_hull_meV_per_atom": 8, "magnetic_order": "none"}, "notes_on_the_results": {"notes": ["Aligned by the mean electrostatic potential, HSE06's valence-band top lies 0.22 eV below r²SCAN+rVV10's, and its conduction-band bottom 0.20 eV above r²SCAN+rVV10's, whose gap is 0.97 eV with the supercell's settings. These values leave out spin–orbit coupling, which narrows the ground state's gap by 0.21 eV. Unless it is said below, a deep level stays put while those edges move, so its depth changes by that edge's shift.", "The level (+2/0) takes more than one electron at once, and there the charge +1 lies at most 0.12 eV higher (which is what a free hole adds to the charge of 0), so the size of any negative U isn't known. The level (0/−1) isn't settled, since if the localised hole comes out too deep, it comes out too near the valence band. The crossing (0/−2) doesn't depend on that, and lies 0.49 eV above the valence-band top. At the level (−1/−2) the hole is localised on a single Te (one with 3 Cd neighbours), though it is at the point of spreading. Its energy is taken from the orbital that it empties, in the distorted cell with that orbital filled, since r²SCAN would spread it out, and moves with the valence-band top from r²SCAN to HSE06. In our tests holes that spread this far over their neighbours came out 0.2 to 0.3 eV too deep in a cell of the usual size.", "At a charge of −2, its 4 nearest Te (at first 2.81 Å away) move about 0.3 Å inwards. At a charge of 0, its 4 nearest Te (at first 2.81 Å away) move by 0.3 to 0.7 Å inwards, and two Te have formed a bond of 2.82 Å. At a charge of +2, one Te atom nearby moves 2.2 Å towards the site, and then has 2 Te at 2.80 Å and 1 Cd at 3.09 Å. At a charge of −1 the defect has the localised hole. 49% of its orbital is on one Te, with 16% in all on two more Te, up to 4.5 Å away. The first Te's 3 bonds to Cd, of 2.79 Å, lengthen by 0.06 Å. The Te moves 0.33 Å relative to those neighbours.", "These energies put the crystal 8 meV per atom above its competing phases of other formulas, which is within the functional's error, so it is taken as level with them, which narrows the chemical potentials' range or fixes them.", "The following capture's numbers are only for information, and aren't settled, since the carrier is loosely trapped, and in GaN such a one's emission came out 0.8 eV too low. At a charge of −1 the defect can capture an electron from the conduction-band bottom, which frees 0.74 eV. The atoms then move, by 5.7 amu^½ Å in mass-weighted distance, and give 0.22 eV to phonons, so the emission peaks at 0.52 eV. Of that relaxation, 0.04 eV is the correction for the cell's size, mostly for the ions' polarisation beyond it. The motion and its forces are only those within the cell. By the forces that set off that motion, the phonons' mean energy is 11 meV, and so the Huang–Rhys factor is 20. That makes the band 0.12 eV wide at half its height in the cold, and 0.25 eV at 300 K. The two states' parabolas cross 0.31 eV up, which is the classical barrier to capture without light. Any error in HSE06's gap passes into these energies.", "At a charge of 0 at least one starting structure didn't settle, or rearranged the whole cell, and is left out. At a charge of 0 or above, the vacancy's holes can bond the anions around it in many ways. So further starting structures brought those anions together, or moved one towards the empty site. The most promising new structures, if any, were also relaxed in r²SCAN+rVV10, and count where it finds them clearly lower. A still lower one isn't ruled out. That near the valence-band top, and at so high a charge, (+2/0) may not lie in the gap at all, given the error of the correction for the cell's size.", "These numbers aren't settled, and are only for information. Counted from the valence-band top, the runs put the level (0/−1) at 0.33 eV.", "With the Fermi level less than 0.04 eV below the conduction-band bottom its energy is below zero, so it would form until it had pushed the Fermi level back.", "At a charge of +3, where it isn't stable, the last carriers may be the band's own, which only so small a cell holds near the defect. The level (+2/0) lies inside r²SCAN's own valence band, and would leave the gap if it moved with that edge to HSE06's. The charge −1 is stable by only 0.16 eV, which is within this method's error, so it may not be stable at all. Only the nearest neighbours are listed, so longer bonds may be left out."]}, "run_times": {"this_property": ["Our DFT code, r²SCAN single point, 2 runs (8 atoms): 12 s (36 k-points) and 19 s (140 k-points) on 4 vCPUs.", "Our DFT code, r²SCAN single point with band energies, 3 runs (8 atoms): from 8 s (36 k-points, bands at 4 k-points) to 22 s (36 k-points, bands at 78 k-points) on 4 vCPUs, summing to 50 s.", "Our DFT code, HSE06 single point with band energies (8 atoms, 72 k-points, bands at 1 k-point): 98 s on 16 vCPUs (AMD EPYC).", "Our DFT code, r²SCAN DFPT Γ-point phonons, permittivity and Born charges with their ground state (8 atoms, 96 k-points, 350-point k-mesh for the density and further k-points of its own for the field's response): 18 min on 4 vCPUs (Intel Xeon 6975P-C).", "pydefect, finite-size charge corrections, 40 runs: 2 to 4 s each on 4 vCPUs (AMD EPYC), summing to 99 s.", "Its runs, timed or not, include those on the perfect crystal, and any on an element, but not those behind its hull of competing phases."]}}